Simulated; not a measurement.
{"formula": "SrAu4Zn2Al", "space_group": "R-3m", "property": "plasma frequency and Fermi velocity", "method": {"name": "r²SCAN", "program": "The DFT code and BoltzTraP2 26.3.1", "known_error": "In our tests on 28 metals, its plasma frequencies missed the measured ones by 13% in the median and were mostly too high, most of all in the magnets Fe and FeSn, at 1.7 and 2.6 times the measured."}, "notes": ["BoltzTraP2 interpolated the bands from 438 irreducible k-points. The sums over the Fermi surface are at 300 K, without spin–orbit coupling. The plasma frequency is Drude's, unscreened. All electrons are taken to have one mean free path λ, which isn't calculated. Correlations that make electrons heavier are left out."], "values": {"plasma_frequency_eV": 5.86, "rms_fermi_velocity_1e5_m_per_s": 8.51, "resistivity_times_mean_free_path_1e-16_ohm_m2": 13.3, "lowest_plasma_frequency_eV": 3.51, "highest_plasma_frequency_eV": 6.74, "resistivity_times_mean_free_path_along_best_axis_1e-16_ohm_m2": 10.7, "resistivity_times_mean_free_path_along_worst_axis_1e-16_ohm_m2": 26.3}, "structure": {"cell": {"a": 4.421, "c": 27.826}, "sites": [["Sr", "3a", 0, 0, 0], ["Au", "6c", 0, 0, 0.1373], ["Au", "6c", 0, 0, 0.4061], ["Zn", "6c", 0, 0, 0.243], ["Al", "3b", 0, 0, 0.5]], "relaxed_in": "r²SCAN", "starting_structure": "a calculated one from the Alexandria database"}, "ground_state": {"method": "r²SCAN", "program": "dft", "energy_above_hull_meV_per_atom": 92, "magnetic_order": "none"}, "notes_on_the_results": {"notes": ["The plasma frequency is 6.74 eV in the ab plane and 3.51 along c, with a root mean square of 5.86. On their own k-mesh, these sums have 0.36 states per eV and atom at the Fermi level.", "The resistivity times λ is 10.7 × 10⁻¹⁶ Ω m² in the ab plane and 26.3 along c, with a harmonic mean of 13.3."]}, "run_times": {"this_property": ["r²SCAN single point with band energies (8 atoms, 338 k-points, bands at 66 k-points): 24 s on 4 vCPUs (Intel Xeon).", "r²SCAN single point with band energies, 4 runs (8 atoms, 338 k-points): from 5 s (bands at 144 k-points) to 24 s (bands at 438 k-points) on 16 vCPUs, summing to 63 s.", "BoltzTraP2, band interpolation and Boltzmann transport, 3 runs (8 atoms, 6 bands): from 10 s (66 irreducible k-points) to 12 s (438 irreducible k-points) on 4 vCPUs (AMD EPYC), summing to 33 s.", "Together these used 21 vCPU-minutes."]}}